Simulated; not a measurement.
{"formula": "Y3In5", "space_group": "Cmcm", "property": "electron–phonon coupling and superconductivity", "method": {"name": "Harmonic phonons and their coupling to the electrons by linear response in r²SCAN, without spin–orbit coupling, and then the isotropic Eliashberg equations, with an assumed μ* of 0.13, the conventional value (arXiv:cond-mat/9604124), which we take at the phonons' root mean square energy", "program": "dft", "known_error": "In our tests on 39 superconductors it gave 0.3 to 5.5 times the measured transition temperature, and typically 1.3 times, on 20 its λ was typically 1.5 times the value inferred from experiment, and a few metals that hardly superconduct, or don't, got transitions of up to 12 K."}, "notes": ["The mesh of phonons stands for a supercell 13 Å wide. The electrons' smearing of 0.4 eV, with which the phonons were calculated, can hide a weak charge-density wave. For the sums over the Fermi surface, the phonons and their coupling were interpolated onto a much denser mesh.", "A transition temperature of zero means that none was found down to 0.1 K.", "Our own script gets the gap at 0 K, which is Δ and not 2Δ, from the isotropic transition by Mitrović's fit, the coherence length from that gap, and the penetration depth from λ and the plasma energy, as means over directions for a crystal without defects."], "caution": "Some of these results are doubtful; see the notes after them.", "values": {"electron_phonon_coupling_lambda": 0.38, "lambda_by_the_element_that_moves": {"Y": 0.13, "In": 0.25}, "three_lowest_branches_share_of_lambda_percent": 16, "most_strongly_coupled_share_of_the_zone_that_gives_half_of_lambda_percent": 46, "superconducting_temperature_K": 0.11, "superconducting_temperature_at_other_mu_star_K": {"0.10": 0.3, "0.16": 0}, "superconducting_temperature_anisotropic_K": 0.12, "superconducting_temperature_by_mcmillans_formula_K": 0.13, "superconducting_temperature_by_allen_and_dynes_formula_K": 0.13, "superconducting_gap_meV": 0.017, "london_penetration_depth_nm": 72, "coherence_length_nm": 4300, "sommerfeld_coefficient_with_phonon_enhancement_mJ_per_K2_per_mol_of_formula_units": 12, "states_of_both_spins_at_fermi_level_per_eV_per_atom": 0.45, "plasma_energy_eV": 3.2, "root_mean_square_fermi_speed_1e6_m_per_s": 0.47, "coupling_weighted_logarithmic_mean_phonon_energy_meV": 10, "coupling_weighted_root_mean_square_phonon_energy_meV": 13, "lambda_times_mean_square_phonon_energy_meV2": 60, "phonon_energy_below_which_half_of_lambda_lies_meV": 11, "highest_phonon_energy_meV": 22}, "structure": {"cell": {"a": 9.879, "b": 8.059, "c": 10.364}, "sites": [["Y", "4c", 0, 0.1259, 0.25], ["Y", "8e", 0.2969, 0, 0], ["In", "4c", 0, 0.5097, 0.25], ["In", "8f", 0, 0.1904, 0.5467], ["In", "8g", 0.2156, 0.7918, 0.25]], "relaxed_in": "r²SCAN", "starting_structure": "a calculated one from the Materials Project"}, "ground_state": {"method": "r²SCAN", "program": "dft", "energy_above_hull_meV_per_atom": 0, "magnetic_order": "none"}, "notes_on_the_results": {"notes": ["The density of states is averaged over much less than 0.1 eV, and a mean over that range differs from it.", "The anisotropic transition temperature is from equations that let the gap vary over the Fermi surface, and follow the density of states away from the Fermi level. At a quarter of that temperature, the middle 90% of the states at the Fermi level have gaps of 0.013 to 0.021 meV, a spread of 46% of their mean. With a transition under 1 K, that spread is unsure, and isn't among the values.", "With an eighth of the points on the mesh for the Fermi surface, λ comes out within 1%, and the transition within 0.1 K. The full mesh's density of states is within 3% of the converged one. The phonons' own mesh wasn't refined. At q = (0, 0, 0.5), q = (0.5, 0.5, 0) and q = (1, 0, 0.5) in the reciprocal axes of the cell that is given, where a distortion would double the primitive cell, the phonons are merely interpolated, so an instability there could be missed."]}, "run_times": {"this_property": ["r²SCAN single point (16 atoms, 32 k-points): 10 s on 4 vCPUs (AMD EPYC).", "r²SCAN single point (16 atoms, 216 k-points): 13 s on 16 vCPUs (AMD EPYC).", "r²SCAN relaxation (16 atoms, 96 k-points, 4 steps): 11 s on 16 vCPUs (AMD EPYC).", "r²SCAN DFPT electron–phonon coupling with its ground state, Boltzmann resistivity and Eliashberg equations (16 atoms, 108 k-points, 4-point q-mesh, 2,048-point fine k- and q-mesh): 1.8 h on 60 vCPUs (Intel Xeon).", "Together these used 106 vCPU-hours."]}}